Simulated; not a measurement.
{"formula": "K2NaOCl", "space_group": "Amm2", "property": "electric field gradients and quadrupole couplings", "method": {"name": "r²SCAN+rVV10", "program": "dft", "known_error": "In our tests on 74 crystals, 83 quadrupole couplings of various elements lay typically 10% from the measured ones, and within 25% four times in five, though small ones can be far off."}, "notes": ["The gradients are for atoms at rest. Vzz is the tensor's principal value of largest size. A coupling is the size of eQVzz/h, for the isotope's tabulated quadrupole moment Q (Stone, IAEA, INDC(NDS)-0833, 2021).", "The remaining notes are on the crystal's structure and ground state.", "The gap in r²SCAN+rVV10 is typically 20 to 30% too narrow, by our tests."], "values": {"sites": {"K": {"Vzz_1e21_V_per_m2": -8.05, "asymmetry": 0.18, "isotope": "39K", "quadrupole_coupling_size_MHz": 11.7, "highest_NQR_line_MHz": 5.9}, "Na": {"Vzz_1e21_V_per_m2": -6.02, "asymmetry": 0.0, "isotope": "23Na", "quadrupole_coupling_size_MHz": 15.1, "highest_NQR_line_MHz": 7.56}, "O": {"Vzz_1e21_V_per_m2": 2.54, "asymmetry": 0.0, "isotope": "17O", "quadrupole_coupling_size_MHz": 1.57, "highest_NQR_line_MHz": 0.472}, "Cl": {"Vzz_1e21_V_per_m2": -1.4, "asymmetry": 0.0, "Vzz_axis": "along a", "isotope": "35Cl", "quadrupole_coupling_size_MHz": 2.76, "highest_NQR_line_MHz": 1.38}}}, "structure": {"cell": {"a": 4.36, "b": 7.349, "c": 7.348}, "sites": [["K", "4d", 0, 0.2491, 0], ["Na", "2b", 0.5, 0, 0.2534], ["O", "2a", 0, 0, 0.2507], ["Cl", "2b", 0.5, 0, 0.7482]], "relaxed_in": "r²SCAN+rVV10", "starting_structure": "a calculated one, made by putting other elements into a structure from the Materials Project or the Crystallography Open Database and relaxing it with the learned potential PET-OMat"}, "ground_state": {"method": "r²SCAN+rVV10", "program": "dft", "energy_above_hull_meV_per_atom": 61, "magnetic_order": "none"}, "notes_on_the_results": {"notes": ["By Löwdin's projections, Cl's p orbital along the axis of Vzz holds 1.93 electrons, and the two across it 1.92 each on average. These counts move charge from anions to cations, so they compare only between sites with like neighbours, and to about 0.03 electron. In our tests an imbalance of under 0.2 electron followed the gradient poorly.", "The remaining notes are on the crystal's structure and ground state.", "The crystal's structure is within 0.1 Å of space group P4/mmm."]}, "run_times": {"this_property": ["r²SCAN+rVV10 single point with electric field gradients (5 atoms, 300 k-points): 12 s on 4 vCPUs (Intel Xeon).", "r²SCAN+rVV10 single point (5 atoms, 300 k-points): 17 s on 4 vCPUs (Intel Xeon).", "Together these used 1.9 vCPU-minutes."]}}